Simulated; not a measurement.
{"formula": "Mn2IBr3", "space_group": "P-3m1", "property": "relaxed structure and formation energy", "method": {"name": "r²SCAN+U+rVV10 (U = 1.7 eV on Mn)", "program": "dft", "known_error": "On oxides and halides with a U in our tests, it missed measured formation enthalpies by 0.03 eV per atom and volumes by 2% on average. Its competing phases and elements may have used any of our builds. Put on one zero, their energies agreed within 0.13 meV per atom in nine of ten, but about one magnetic run in fifty ended in another state."}, "notes": ["A learned potential took the relaxation's first steps, and DFT finished it. No distortion of lower symmetry was looked for, except any that an order of spins or orbitals brings, so the crystal may be unstable against one.", "The values with spin–orbit coupling rest on a further run, with no atom moved and the spins started along c. All the others leave it out.", "The hull is built from a list of measured and predicted phases of these elements, in the same method. Most of those were relaxed by a learned potential and then loosely by DFT, which in a few left the potential's cell as it was.", "The energies of the metals with a U, and of O₂, F₂ and Cl₂, each have a shift that is fitted to measured formation enthalpies.", "A label such as Mn1 counts that element's sites, in the structure's order.", "The formation energy is relative to Mn's fitted energy, solid I₂ and solid Br₂.", "Our list of phases has no other structure of this formula, so none was compared.", "Its gap is called direct or indirect in the zone of the magnetic cell, which is twice as large as the crystal's primitive cell and folds its bands.", "In our tests on five chlorides and bromides, the gap in r²SCAN with a U was up to 1.5 eV too narrow.", "With spin–orbit coupling a gap in r²SCAN+U+rVV10 is usually too narrow, so it needn't be nearer the real one than the gap without.", "r²SCAN+U+rVV10 can choose the wrong magnetic order, or give one to a crystal that really has none."], "caution": "Some of these results are doubtful; see the notes after them.", "structure": {"cell": {"a": 7.861, "c": 6.486}, "sites": [["Mn", "1a", 0, 0, 0], ["Mn", "3e", 0.5, 0, 0], ["I", "2d", "1/3", "2/3", 0.2717], ["Br", "6i", 0.1665, 0.8335, 0.7709]], "relaxed_in": "r²SCAN+U+rVV10 (U = 1.7 eV on Mn)", "before_relaxation": {"source": "a calculated one from the Alexandria database", "space_group": "P-3m1", "cell": {"a": 7.904, "c": 7.188}, "sites": [["Mn", "1a", 0, 0, 0], ["Mn", "3e", 0.5, 0, 0], ["I", "2d", "1/3", "2/3", 0.2455], ["Br", "6i", 0.1671, 0.8329, 0.7948]]}}, "values": {"formation_energy_eV_per_atom": -1.15, "energy_above_hull_meV_per_atom": 7, "band_gap_eV": 3.08, "gap_is_direct": true, "least_direct_gap_eV": 3.08, "density_g_per_cm3": 4.56, "volume_Å3_per_atom": 28.93, "magnetic_order": "antiferromagnetic", "kind_of_order_is_decided_in_this_method": true, "net_moment_μB_per_formula_unit": 0.0, "formation_energy_with_spin_orbit_eV_per_atom": -1.142, "band_gap_with_spin_orbit_eV": 2.88, "dimensions_of_bonding": 2, "is_polar": false, "nearest_neighbours_Å": {"Mn–Br": 2.71, "Mn–I": 2.87}, "neighbours": {"Mn1": "6 Br at 2.71 Å [MnBr₆ octahedron]", "Mn2": "4 Br at 2.71 Å and 2 I at 2.87 Å [MnBr₄I₂ octahedron]", "I": "3 Mn at 2.87 Å", "Br": "3 Mn at 2.71 Å"}, "shortest_distances_of_other_pairs_Å": {"Mn–Mn": 3.93}, "lowest_mixture_of_other_formulas": [{"formula": "MnBr2", "space_group": "P-3m1", "share_of_atoms": 0.75, "formation_energy_eV_per_atom": -1.259, "structure_is_from": "the Materials Project"}, {"formula": "MnI2", "space_group": "P-3m1", "share_of_atoms": 0.25, "formation_energy_eV_per_atom": -0.848, "structure_is_from": "the Materials Project"}], "energy_above_that_mixture_meV_per_atom": 7}, "notes_on_the_results": {"notes": ["Through its 6 Br, Mn1 shares edges with 6 Mn. Through its 2 I and 4 Br, Mn2 shares edges with 6 Mn.", "The strongest bonds, judged by their lengths, form layers, and the shortest contact between those is I–Br at 3.96 Å.", "Occupations of the d shells' natural orbitals, out of 1 for each spin, with U = 1.7 eV on Mn: Mn1, majority 1.00 × 5 and minority 0.10 × 2, 0.02 × 3; Mn2, majority 1.00 × 5 and minority 0.11, 0.10, 0.02 × 3.", "Its band edges weren't searched for again with spin–orbit coupling, so its gap with that may be too wide."]}, "run_times": {"relaxation_and_ground_state": ["The learned potential PET-OMat, first guess at the structure, which DFT may not use (12 atoms): 19 s on 4 vCPUs (AMD EPYC).", "r²SCAN+U+rVV10 single point, 6 runs (12 atoms, spin-polarised): from 18 s (36 k-points, light settings) to 28 s (48 k-points, light settings) on 4 vCPUs (Intel Xeon), summing to 2.2 min.", "r²SCAN+U+rVV10 single point, 10 runs (spin-polarised, light settings): from 8 s (24 atoms, 24 k-points) to 24 s (24 atoms, 75 k-points) on 16 vCPUs, summing to 2.0 min.", "r²SCAN+U+rVV10 relaxation, 5 runs (spin-polarised): from 10 s (12 atoms, 36 k-points, 2 steps) to 23 s (12 atoms, 150 k-points, 3 steps) on 16 vCPUs, summing to 83 s.", "r²SCAN+U+rVV10 single point with band energies, 3 runs (24 atoms, spin-polarised): from 20 s (18 k-points, bands at 6 k-points) to 40 s (75 k-points, bands at 29 k-points) on 16 vCPUs (Intel Xeon), summing to 84 s.", "r²SCAN+U+rVV10+SOC single point with band energies (24 atoms, 18 k-points, bands at 6 k-points): 33 s on 16 vCPUs (Intel Xeon).", "Together these used 96 vCPU-minutes."]}}